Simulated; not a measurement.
{"fragment": "(CH3)2NNH2", "formula": "C2H8N2", "covered_by": "hfac*, 2 in the cell, or 1.3 a nm²", "abbreviations": {"hfac": "hexafluoroacetylacetonate, C5HO2F6"}, "face": "Ru(0001)", "about": "Part of a network of reactions for the thermal atomic layer deposition of Ru on itself. The slab was cut from the crystal at rev-vdW-DF2's lattice (a = 2.711, c = 4.276 Å), and is 6.4 Å thick, with its lowest 50% of atoms held. In rev-vdW-DF2's tests of this slab with Cl, CO and an adatom, a finer k-mesh than the energies' moved an energy of adsorption by up to 0.01 eV (0.5%), a wider cell (where the site was the same) by 0.01 eV (0.6%), and more held layers by 0.07 eV (3.3%), where the percentages are of those energies' mean size.", "method": "Plane-wave PAW DFT in our DFT code. rev-vdW-DF2 made the structures and vibrations, from starts that learned potentials proposed, and r²SCAN+rVV10, optB88-vdW and RPBE are single points on those structures. optB88-vdW is close kin to rev-vdW-DF2, so their agreement shows little. RPBE has no dispersion, so it binds large fragments too weakly, to the slab and to each other. A star marks what is adsorbed. Energies are electronic, with no zero-point energy unless they say so. PET-MAD ran with D3 dispersion. The slab is Ru100, with its lowest 50 atoms held, in a cell of 1.59 nm² by 25 Å, with a dipole correction. Its k-mesh is 2×2 shifted for structures and 3×3 shifted for energies, which are extrapolated from a Gaussian smearing of 0.2 eV. Each energy had a search for lower electronic states. rev-vdW-DF2's also tested for a magnet, and the other methods have spin only where it found one. In a bond or a structure the slab's atoms are marked (s) and the layer's (l), and z is from the slab's highest atom under the layer alone. Atoms count as bonded within 1.22 times the sum of their covalent radii plus 0.1 Å, and hollows of different stacking aren't told apart. Wavenumbers are with the slab held still, so by the reduced mass the stretch of a bond to one of its atoms is too low, by up to about half where that atom is much the lighter. The layer is held still too, so the stretch of a heavy atom's bond to one of its light atoms can be several times too low. The layer's copies are spectators, and whatever the equation names is added to them. Every structure has that same count, which stay whole on the slab but are arranged anew, and its energy is taken against the layer alone, as its own search arranged it, which needn't be the lowest way. What is added can squeeze the spectators into the rest of a small cell, which can cost more than on a wide face at this coverage. Only a metal atom that is added, bare or in a complex, may bond to spectators, and not if one of its ligands is their like. Any other bond to one counts as another species, and so as another step. Whether such a layer would form, or last at a process's temperature, isn't tested here.", "the_layer_alone_in_rev-vdW-DF2": {"copies_by_their_bonds": {"C to 1 Ru (×2); C to 2 Ru; O to 2 Ru (×2)": 2}}, "known_errors": ["Against 9 binding energies of H, O and small molecules on Ru, Rh and Ir, derived from measurements, the mean absolute error was 0.33 eV (29% of the mean size) in rev-vdW-DF2, 0.49 (43%) in r²SCAN+rVV10, 0.33 (29%) in optB88-vdW and 0.29 (25%) in RPBE. In rev-vdW-DF2, all of them were too strong. RPBE's error is mostly that of NH₃ and two alkanes, which it binds too weakly or not at all. In rev-vdW-DF2, 7 differences between them of over 0.2 eV (0.61 on average) were 25% off, and 100% had the right sign. So rev-vdW-DF2 missed our pass mark (0.2 eV and 25%, with differences under 50% off and 85% right in sign). Trends between faces are barely tested. No measured case had a halogen, a precursor or a large ligand, or was on Mo or a compound.", "That check is of clean faces. Among spectators only two values were checked, water's binding among O on Ru and CO's barrier to burning among O on Rh (with 0.44 of a layer, against the measured 0.5), and the mean absolute error was 0.18 eV (20% of the mean size) in rev-vdW-DF2, 0.33 (37%) in r²SCAN+rVV10, 0.18 (21%) in optB88-vdW and 0.27 (30%) in RPBE. These are too few for a pass.", "A lower arrangement may exist. A fragment that is no step's reactant has seldom had such a start.", "Of 161 random states and tops on covered faces, a search twice as long from another seed found one lower by over 0.1 eV for 29 (18%), by 1.12 eV at most, and only a higher one for 25. It found one for 1 of the 2 that had none.", "In 14 random cases with no spin in the narrower cells, VASP's r²SCAN+rVV10 gave the saddles' heights over their two ends within 0.008 eV of this program's on average (1.0% of their mean size), and 0.04 eV at worst."], "search": "The learned potential PET-MAD relaxed 73 starts, and then 48 changes to the lowest. Another learned potential relaxed the lowest again. DFT relaxed 3 of the proposed structures.", "reaction": "(CH3)2NNH2(g) → (CH3)2NNH2*", "its_energy_eV": {"covered": {"rev-vdW-DF2": -2.47, "r²SCAN+rVV10": -2.72, "optB88-vdW": -2.52, "RPBE": -0.94, "range": "1.78 eV, 82% of their mean size (0.25 eV without RPBE)", "signs": "agree"}, "clean": {"rev-vdW-DF2": -1.81, "r²SCAN+rVV10": -2.06, "optB88-vdW": -1.81, "RPBE": -0.49}}, "rise_from_the_clean_face_eV": {"rev-vdW-DF2": -0.67, "r²SCAN+rVV10": -0.66, "optB88-vdW": -0.72, "RPBE": -0.45, "range": "0.27 eV, 43% of their mean size (0.06 eV without RPBE)", "signs": "agree"}, "in_rev-vdW-DF2": {"bonded": "N to 1 Ru (×2)", "bonded_on_the_clean_face": "N to 1 Ru (×2)", "bonds_to_the_slab_Å": {"N5–Ru(s)": [2.32], "N10–Ru(s)": [2.15]}, "own_bonds_Å": {"C1–N5": 1.48, "N5–C6": 1.48, "N5–N10": 1.48}, "bader_charge_e": 0.3, "bader_charges_e": {"C1": 0.28, "N5": -0.65, "C6": 0.28, "N10": -0.72}, "work_function_eV": {"the_layer_alone": 5.59, "with_it": 4.89}, "wavenumbers_cm-1": "90 117 173 200 206 270 306 368 433 463 546 666 770 912 974 1066 1083 1121 1163 1188 1302 1375 1385 1406 1416 1433 1439 1565 2845 2916 2925 3029 3041 3068 3100 3289", "to_the_nearest_spectators_Å": ["H12–O(l) 1.78", "H11–O(l) 2.38"], "structure_Å": "C1 0.00 0.00 2.78; H2 -0.21 0.37 3.80; H3 0.40 0.84 2.18; H4 0.75 -0.80 2.81; N5 -1.24 -0.53 2.16; C6 -1.84 -1.53 3.07; H7 -2.77 -1.91 2.63; H8 -1.13 -2.36 3.16; H9 -2.04 -1.09 4.06; N10 -2.16 0.62 1.98; H11 -1.85 1.44 2.53; H12 -3.11 0.33 2.31; Ru(s) -1.03 -1.29 -0.02; Ru(s) -2.35 1.00 -0.13; O(l) -4.66 -0.27 1.67; O(l) -2.45 3.56 1.66"}, "notes": ["Some of the clean face's values are from a cell of another width."], "run_times": ["a search for a fragment's layers with the learned potential PET-MAD (212 atoms): 6,185 s on 16 vCPUs (AMD EPYC).", "anneals by molecular dynamics, and relaxations with a learned potential, and not DFT (128 atoms): 89 s on one shared H100.", "relaxations with a learned potential, and not DFT, 2 runs (128 to 140 atoms): 1 to 2 s each on one shared H100.", "rev-vdW-DF2 relaxation of a slab in our DFT code, 7 runs (128 to 140 atoms): 179 to 468 s each on 16 vCPUs (AMD EPYC, Intel Xeon).", "a run of our DFT code that needed more memory (128 atoms): 363 s on 16 vCPUs (AMD EPYC).", "rev-vdW-DF2 single point on a slab in our DFT code, with a search for lower electronic states (128 atoms): 447 s on 32 vCPUs (AMD EPYC).", "a search for a fragment's poses with the learned potential PET-MAD (112 atoms): 613 s on 16 vCPUs (AMD EPYC).", "a search for a fragment's poses among spectators with the learned potential PET-MAD (140 atoms): 639 s on 16 vCPUs (Intel Xeon).", "rev-vdW-DF2 single point on a slab in our DFT code, with a search for lower electronic states, 3 runs (128 to 140 atoms): 69 to 2,460 s each on 16 vCPUs (AMD EPYC, Intel Xeon).", "r²SCAN+rVV10 single point on a slab in our DFT code, with a search for lower electronic states, 2 runs (128 to 140 atoms): 574 to 655 s each on 16 vCPUs (Intel Xeon).", "optB88-vdW single point on a slab in our DFT code, with a search for lower electronic states, 2 runs (128 to 140 atoms): 141 to 190 s each on 16 vCPUs (AMD EPYC, Intel Xeon).", "RPBE single point on a slab in our DFT code, with a search for lower electronic states, 2 runs (128 to 140 atoms): 119 to 149 s each on 16 vCPUs (AMD EPYC, Intel Xeon).", "rev-vdW-DF2 force constants of an adsorbate by finite differences in our DFT code, 2 runs (140 atoms): 1,314 to 1,977 s each on 16 vCPUs (AMD EPYC, Intel Xeon)."]}